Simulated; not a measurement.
{"formula": "SrAuAl", "space_group": "P2_13", "property": "optical response and colour of a metal", "method": {"name": "r²SCAN", "program": "dft", "known_error": "In our tests on 21 metals, its reflectance near 633 nm missed the measured one by 4 percentage points in the median, but by 19 to 28 in copper, TiN and AuAl₂, and in an earlier test by 38 in VN."}, "notes": ["The spectrum is that of independent particles, without local fields or spin–orbit coupling. The free electrons' damping isn't calculated, but taken as 0.1 eV. The transitions between bands are smeared by 0.1 eV, and their lifetimes, which would smooth peaks and dips, are left out.", "A reflectance is a flat surface's at normal incidence, and the colour is that of its mirror reflection in daylight. They and ε are means over polarisations. The film is free-standing and has that mean ε, and the sunlight is AM1.5G. The sphere is far smaller than the wavelength, and a value for a range is a mean over photon energy.", "r²SCAN puts the filled d bands of Au too high, so any transitions from them begin too low, in a true metal by some tenths of an eV.", "The lowest plasmon is taken as the first energy at which ε₁ rises through zero with an ε₂ under 2, or under 5 if that zero is sharp. The strongest peak of energy loss can lie far higher. Over 8 eV ε₁ often grazes zero, so the plasmon can be many eV wide, and another zero could have counted. Its energy hasn't been tested against measurement."], "structure": {"cell": {"a": 6.829}, "sites": [["Sr", "4a", 0.1062, 0.1062, 0.1062], ["Au", "4a", 0.8291, 0.8291, 0.8291], ["Al", "4a", 0.4098, 0.4098, 0.4098]], "relaxed_in": "r²SCAN", "starting_structure": "a calculated one from the Alexandria database"}, "values": {"unscreened_plasma_energy_of_free_electrons_eV": 2.56, "lowest_plasmon_eV": 9.85, "interband_onset_eV": null, "reflectance_percent": {"450 nm": 56, "550 nm": 58, "633 nm": 59, "650 nm": 59}, "permittivity_at_633_nm": {"ε1": -5.7, "ε2": 18}, "interband_ε2": {"0.5 eV": 47, "0.75 eV": 39, "1 eV": 22, "1.25 eV": 30, "1.5 eV": 32, "2 eV": 17, "3 eV": 6.4, "5 eV": 3.2}, "plasmonic_quality_−ε1/ε2_at_633_nm": 0.32, "colour_CIELAB": {"L*": 81, "a*": 0, "b*": 3, "C*": 3}, "sunlight_absorbed_by_an_opaque_piece_percent": 42, "daylight_through_a_10_nm_film_percent": 29, "absorption_of_a_small_sphere_in_water_um2_per_um3": {"400 to 700 nm": 24, "700 to 1350 nm": 4.8}, "mean_interband_ε2_from_800_to_2500_nm": 33}, "ground_state": {"method": "r²SCAN", "program": "dft", "energy_above_hull_meV_per_atom": 0, "magnetic_order": "none"}, "notes_on_the_results": {"notes": ["The mean ε₁ first rises through zero at 0.42 eV, but with an ε₂ of 54 that is too damped to count as a plasmon. The lowest zero that is sharp, or has little loss, is the plasmon at 9.85 eV.", "Up to 8 eV, the mean ε₂ of the transitions between bands has local peaks of 35 at 1.4 eV and 8.4 at 3.5 eV. It is already over 1 at 0.3 eV, the lowest energy that is looked at, so no onset is given. A clear window, in which it stays under 1 just above the plasmon, is looked for only where the plasmon lies under 5 eV.", "Between 0.5 and 5 eV, a small sphere of it in water absorbs with its most prominent peak at 4.85 eV, where its cross-section for each volume is 117 μm² per μm³ and ε is −1.6 + 3.4i. The sphere's plasmon needs ε₁ near −3.5 and a small ε₂."]}, "run_times": {"this_property": ["r²SCAN single point with independent-particle optics (12 atoms, 250 k-points, 173 bands, k·p interpolation between the k-points): 1.8 min on 4 vCPUs (AMD EPYC)."]}}